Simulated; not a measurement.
{"layers_of": "tmeda", "formula": "C6H16N2", "series": "Only the coverage changes.", "abbreviations": {"tmeda": "tetramethylethylenediamine, C6H16N2"}, "face": "Ni(111)", "about": "Part of a network of reactions for the thermal atomic layer deposition of Ni on itself. The slab was cut from the crystal at rev-vdW-DF2's lattice (a = 3.497 Å), and is 6.1 Å thick, with its lowest 50% of atoms held. It's a magnet in rev-vdW-DF2, with up to 0.7 μB on an atom, and the learned potentials that proposed its structures take no spin. In rev-vdW-DF2's tests of this slab with Cl, CO and an adatom, a finer k-mesh than the energies' moved an energy of adsorption by up to 0.01 eV (0.8%), a wider cell (where the site was the same) by 0.007 eV (0.4%), and more held layers by 0.01 eV (0.6%), where the percentages are of those energies' mean size. r²SCAN+rVV10 makes the clean slab a stronger magnet than rev-vdW-DF2 does (0.81 μB an atom against 0.65), and can stand apart on it: counted from CH₄ and H₂, it puts a C atom 0.48 eV higher, against at most 0.13 on the pure metals without spin.", "method": "Plane-wave PAW DFT in our DFT code. rev-vdW-DF2 made the structures and vibrations, from starts that learned potentials proposed, and r²SCAN+rVV10, optB88-vdW and RPBE are single points on those structures. optB88-vdW is close kin to rev-vdW-DF2, so their agreement shows little. RPBE has no dispersion, so it binds large fragments too weakly, to the slab and to each other. A star marks what is adsorbed. Energies are electronic, with no zero-point energy unless they say so. PET-MAD ran with D3 dispersion. The slab is Ni100, with its lowest 50 atoms held, in a cell of 1.32 nm² by 27.5 Å, with a dipole correction. Its k-mesh is 2×2 shifted for structures and 2×2 shifted for energies, which are extrapolated from a Gaussian smearing of 0.2 eV. Each energy had a search for lower electronic states. rev-vdW-DF2's also tested for a magnet, and the other methods have spin only where it found one. Each layer is the lowest that was found with every copy whole and touching the slab, and with no atom of the slab over about 1.8 Å from its site. It has to repeat with the cell, so an order that doesn't fit is missed. Copies may not come within bonding distance, of about 1.25 single bonds, except by metal, Si or B atoms, or as bare P. Nothing here tests a layer against breaking up, or against a compound of the film. The cell holds only a few copies, and some counts can't pack evenly in it. So where the binding jumps, and by how much, depends on the cell as well as on the ligand. ", "known_errors": ["Against 9 binding energies of H, O and small molecules on Ru, Rh and Ir, derived from measurements, the mean absolute error was 0.33 eV (29% of the mean size) in rev-vdW-DF2, 0.49 (43%) in r²SCAN+rVV10, 0.33 (29%) in optB88-vdW and 0.29 (25%) in RPBE. In rev-vdW-DF2, all of them were too strong. RPBE's error is mostly that of NH₃ and two alkanes, which it binds too weakly or not at all. In rev-vdW-DF2, 7 differences between them of over 0.2 eV (0.61 on average) were 25% off, and 100% had the right sign. So rev-vdW-DF2 missed our pass mark (0.2 eV and 25%, with differences under 50% off and 85% right in sign). Trends between faces are barely tested. No measured case had a halogen, a precursor or a large ligand, or was on Mo or a compound.", "Against the 7 densest layers seen in vacuum on Ru and Rh, the mean absolute error was 0.10 of a layer (17% of the mean size) in rev-vdW-DF2, 0.14 (23%) in r²SCAN+rVV10, 0.10 (17%) in optB88-vdW and 0.08 (14%) in RPBE. Ours end where one more molecule binds by under 30 kT, partly at assumed temperatures, and Cl's and Br's were 56% and 31% too dense in rev-vdW-DF2, though slow sticking may limit the measured ones. Against 2 measured falls of binding with coverage on Ru, the mean absolute error was 0.18 eV (41% of the mean size) in rev-vdW-DF2, 0.15 (34%) in r²SCAN+rVV10, 0.18 (40%) in optB88-vdW and 0.07 (16%) in RPBE. So rev-vdW-DF2 met our pass mark (20% in the layers, and 0.2 eV and 50% in the falls). No measured case was of a large ligand, or on Mo or a compound.", "For 42 random fragments and faces, a search twice as long from another seed differed by 0.010 eV a copy on average over 216 counts (4% of their mean change with coverage), and 0.24 at worst, where no atom of the slab had moved by over 0.8 Å. Where one had, it was 0.037 eV a copy on average over 69 counts (11% of their mean change with coverage), and 0.23 at worst.", "In 54 random cases with no spin in the narrower cells, VASP's r²SCAN+rVV10 gave the changes in a copy's mean energy with coverage within 0.011 eV of this program's on average (2.4% of their mean size), and 0.05 eV at worst."], "search": "At each count the learned potential PET-MAD began 64 to 96 relaxations, of ordered and random arrangements and of changes to the lowest. Another learned potential also ranked the lowest, with short anneals. DFT relaxed up to 4 of each count, and a lower one may exist.", "reaction": "tmeda(g) → tmeda*", "how_to_read": "A further copy's energy is the mean for those added since the row before. Structures have z from the clean slab's highest atom, and leave out H. Distances between copies leave out H.", "clean_face_in_rev-vdW-DF2": {"sides_Å": [[12.36, 0.0], [-6.18, 10.71]], "repeats_of_its_smallest_cell": 25, "work_function_eV": 5.34, "highest_atoms_Å": "Ni 1.24 0.71 -2.00; Ni 0.00 2.85 -2.00; Ni -1.23 5.00 -2.00; Ni -2.47 7.14 -2.00; Ni -3.71 9.28 -2.00; Ni 3.71 0.71 -2.00; Ni 2.47 2.85 -2.00; Ni 1.24 5.00 -2.00; Ni 0.00 7.14 -2.00; Ni -1.24 9.28 -2.00; Ni 6.18 0.71 -2.00; Ni 4.95 2.85 -2.00; Ni 3.71 5.00 -2.00; Ni 2.47 7.14 -2.00; Ni 1.24 9.28 -2.00; Ni 8.66 0.71 -2.00; Ni 7.42 2.85 -2.00; Ni 6.18 5.00 -2.00; Ni 4.95 7.14 -2.00; Ni 3.71 9.28 -2.00; Ni 11.13 0.71 -2.00; Ni 9.89 2.85 -2.00; Ni 8.66 5.00 -2.00; Ni 7.42 7.14 -2.00; Ni 6.18 9.28 -2.00; Ni 0.00 0.00 0.00; Ni -1.24 2.14 0.00; Ni -2.48 4.28 0.00; Ni -3.71 6.43 0.00; Ni -4.95 8.57 0.00; Ni 2.47 0.00 0.00; Ni 1.23 2.14 0.00; Ni 0.00 4.28 0.00; Ni -1.24 6.43 0.00; Ni -2.47 8.57 0.00; Ni 4.94 0.00 0.00; Ni 3.71 2.14 0.00; Ni 2.47 4.28 0.00; Ni 1.23 6.43 0.00; Ni 0.00 8.57 0.00; Ni 7.42 0.00 0.00; Ni 6.18 2.14 0.00; Ni 4.94 4.28 0.00; Ni 3.71 6.43 0.00; Ni 2.47 8.57 0.00; Ni 9.89 0.00 0.00; Ni 8.65 2.14 0.00; Ni 7.42 4.28 0.00; Ni 6.18 6.43 0.00; Ni 4.94 8.57 0.00"}, "layers": [{"copies": 1, "per_nm²": 0.8, "each_further_copy_eV": {"rev-vdW-DF2": -1.68, "r²SCAN+rVV10": -2.05, "optB88-vdW": -1.81, "RPBE": 0.36, "range": "2.41 eV, 163% of their mean size (0.37 eV without RPBE)", "signs": "differ, but only by RPBE's"}, "in_rev-vdW-DF2": {"copies_by_their_bonds": {"N to 1 Ni (×2)": 1}, "bonds_to_the_slab_Å": {"N–Ni": "2.15"}, "mean_bader_charge_e": 0.13, "work_function_eV": 3.81, "moment_of_the_cell_μB": {"clean": 64.57, "with_it": 64.08}, "largest_move_of_a_slab_atom_Å": 0.24, "structure_Å": "C 6.20 0.78 2.85; N 5.92 2.16 2.37; C 6.89 3.06 3.04; C 4.51 2.47 2.78; C 4.14 3.95 2.78; N 2.74 4.27 2.37; C 2.46 5.64 2.85; C 1.77 3.36 3.04"}}, {"copies": 2, "per_nm²": 1.5, "each_further_copy_eV": {"rev-vdW-DF2": -1.21, "r²SCAN+rVV10": -1.45, "optB88-vdW": -1.43, "RPBE": 0.67, "range": "2.12 eV, 178% of their mean size (0.24 eV without RPBE)", "signs": "differ, but only by RPBE's"}, "mean_of_all_copies_eV": {"rev-vdW-DF2": -1.44, "r²SCAN+rVV10": -1.75, "optB88-vdW": -1.62, "RPBE": 0.52}, "in_rev-vdW-DF2": {"copies_by_their_bonds": {"N to 1 Ni (×2)": 1, "N to 1 Ni": 1}, "bonds_to_the_slab_Å": {"N–Ni": "2.18 to 2.21"}, "to_the_nearest_other_copy_Å": "3.63", "mean_bader_charge_e": 0.07, "work_function_eV": 3.33, "moment_of_the_cell_μB": {"clean": 64.57, "with_it": 63.78}, "largest_move_of_a_slab_atom_Å": 0.27, "structure_Å": "C -2.43 7.12 2.85; N -1.38 6.19 2.40; C -0.12 6.58 3.06; C -1.82 4.81 2.80; C -0.72 3.76 2.80; N -1.15 2.39 2.40; C -0.11 1.45 2.87; C -2.42 2.00 3.05; C 6.14 5.25 2.86; N 4.99 4.39 2.47; C 3.76 5.03 2.98; C 5.22 3.08 3.13; C 4.05 2.11 3.08; N 4.30 0.89 3.82; C 3.09 0.07 3.88; C 5.44 0.12 3.36"}}, {"copies": 3, "per_nm²": 2.3, "each_further_copy_eV": {"rev-vdW-DF2": -0.49, "r²SCAN+rVV10": -0.7, "optB88-vdW": -0.74, "RPBE": 0.95, "range": "1.69 eV, 235% of their mean size (0.25 eV without RPBE)", "signs": "differ, but only by RPBE's"}, "mean_of_all_copies_eV": {"rev-vdW-DF2": -1.12, "r²SCAN+rVV10": -1.4, "optB88-vdW": -1.33, "RPBE": 0.66}, "in_rev-vdW-DF2": {"copies_by_their_bonds": {"N to 1 Ni": 2, "N to 1 Ni (×2)": 1}, "bonds_to_the_slab_Å": {"N–Ni": "2.24"}, "to_the_nearest_other_copy_Å": "3.41 to 3.43", "mean_bader_charge_e": 0.02, "work_function_eV": 2.92, "moment_of_the_cell_μB": {"clean": 64.57, "with_it": 63.85}, "largest_move_of_a_slab_atom_Å": 0.25, "structure_Å": "C 5.75 8.66 6.17; N 5.48 8.16 4.83; C 5.82 6.74 4.73; C 4.10 8.42 4.44; C 3.90 8.24 2.94; N 2.50 8.38 2.46; C 1.88 9.62 2.97; C 1.70 7.21 2.89; C 7.84 2.04 6.16; N 8.11 2.54 4.83; C 7.78 3.96 4.74; C 9.49 2.28 4.44; C 9.70 2.46 2.94; N 11.10 2.33 2.46; C 11.89 3.50 2.89; C 11.71 1.09 2.97; C -0.92 13.34 2.83; N -2.12 12.58 2.44; C -3.26 13.13 3.20; C -1.86 11.16 2.81; C -3.09 10.26 2.81; N -2.83 8.84 2.44; C -4.03 8.08 2.83; C -1.70 8.29 3.20"}}, {"copies": 4, "per_nm²": 3.0, "each_further_copy_eV": {"rev-vdW-DF2": -0.55, "r²SCAN+rVV10": -0.58, "optB88-vdW": -0.87, "RPBE": 0.61, "range": "1.48 eV, 227% of their mean size (0.32 eV without RPBE)", "signs": "differ, but only by RPBE's"}, "mean_of_all_copies_eV": {"rev-vdW-DF2": -0.98, "r²SCAN+rVV10": -1.2, "optB88-vdW": -1.21, "RPBE": 0.65}, "in_rev-vdW-DF2": {"copies_by_their_bonds": {"N to 1 Ni": 4}, "bonds_to_the_slab_Å": {"N–Ni": "2.25 to 2.28"}, "to_the_nearest_other_copy_Å": "3.46 to 3.70", "mean_bader_charge_e": 0.01, "work_function_eV": 2.78, "moment_of_the_cell_μB": {"clean": 64.57, "with_it": 63.92}, "largest_move_of_a_slab_atom_Å": 0.26, "structure_Å": "C 8.00 7.22 3.09; N 9.03 6.35 2.49; C 10.35 6.91 2.84; C 8.91 4.94 2.94; C 9.23 4.61 4.41; N 8.22 5.01 5.40; C 8.80 5.04 6.73; C 7.06 4.14 5.36; C 2.24 1.09 2.97; N 1.05 1.80 2.48; C -0.14 0.99 2.82; C 0.95 3.16 3.08; C 0.40 3.29 4.50; N 1.14 2.62 5.57; C 0.38 2.65 6.80; C 2.47 3.18 5.77; C 0.34 10.01 6.73; N -0.10 10.27 5.37; C -1.54 10.16 5.26; C 0.59 9.38 4.43; C 0.44 9.72 2.95; N 1.01 11.00 2.45; C 0.14 12.14 2.83; C 2.36 11.27 2.97; C 6.32 8.18 6.30; N 5.54 8.53 5.13; C 4.62 9.61 5.45; C 4.85 7.37 4.58; C 4.45 7.55 3.11; N 3.72 6.39 2.52; C 2.32 6.37 2.99; C 4.37 5.11 2.86"}}], "denser_layers": "With 5 copies PET-MAD's relaxations left no such layer: two copies came within bonding distance (43 starts); a copy rose out of contact with the slab (21 starts). DFT didn't try that count. So the last row is where the search ended, and a real layer may saturate before or after it.", "whether_the_methods_agree_on_further_copies": {"margin_eV": 0.05, "on_each_member's_sign": {"agree": 0, "disagree": 4}, "on_each_pair's_order": {"agree": 4, "disagree": 2}}, "run_times": ["a search for a fragment's layers with the learned potential PET-MAD (220 atoms): 3,727 s on 16 vCPUs (AMD EPYC).", "anneals by molecular dynamics, and relaxations with a learned potential, and not DFT, 4 runs (124 to 196 atoms): 100 to 134 s each on one shared H100.", "relaxations with a learned potential, and not DFT, 4 runs (124 to 196 atoms): 2 to 3 s each on one shared H100.", "rev-vdW-DF2 relaxation of a slab in our DFT code, 16 runs (100 to 196 atoms): 234 to 2,894 s each on 16 vCPUs (AMD EPYC, Intel Xeon).", "rev-vdW-DF2 single point on a slab in our DFT code, with a search for lower electronic states, 6 runs (100 to 196 atoms): 297 to 1,027 s each on 16 vCPUs (AMD EPYC, Intel Xeon).", "r²SCAN+rVV10 single point on a slab in our DFT code, with a search for lower electronic states, 5 runs (100 to 196 atoms): 925 to 2,911 s each on 16 vCPUs (AMD EPYC, Intel Xeon).", "optB88-vdW single point on a slab in our DFT code, with a search for lower electronic states, 5 runs (100 to 196 atoms): 335 to 870 s each on 16 vCPUs (AMD EPYC, Intel Xeon).", "RPBE single point on a slab in our DFT code, with a search for lower electronic states, 5 runs (100 to 196 atoms): 242 to 917 s each on 16 vCPUs (AMD EPYC, Intel Xeon)."]}